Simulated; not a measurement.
{"formula": "Rb3U2NpTe6", "space_group": "C2/m", "property": "altermagnetism and spin splitting", "method": {"name": "r²SCAN+rVV10", "program": "dft", "known_error": "Its classing of a given order agreed with a second analysis for all 137 antiferromagnets in our tests, so it is as sure as the calculated order and structure."}, "notes": ["The values leave out spin–orbit coupling.", "The remaining notes are on the crystal's structure and ground state.", "A partly filled 5f shell has several states in r²SCAN, and a calculation can end in one that is up to 0.1 eV per atom above the lowest, with another gap and another ranking of the magnetic orders.", "The moments on uranium and neptunium are the spins alone, without the orbital moment, which opposes the spin and is usually as large or larger. The real moments on uranium and neptunium, and their order, may be quite different, or they may vanish.", "The ground state's band edges weren't searched for again with spin–orbit coupling, so its gap with that may be too wide. The ground state's two gaps alone don't show whether spin–orbit coupling has inverted the bands.", "With spin–orbit coupling a gap in r²SCAN+rVV10 is usually too narrow, unless the bands are inverted, so it needn't be nearer the real one than the gap without.", "r²SCAN+rVV10 can choose the wrong magnetic order, or give one to a crystal that really has none."], "caution": "The crystal's structure or ground state is in some doubt; see the notes after the results.", "structure": {"cell": {"a": 8.009, "b": 13.866, "c": 8.834, "beta": 107.56}, "sites": [["Rb", "2a", 0, 0, 0], ["Rb", "4g", 0, 0.3331, 0], ["U", "4h", 0, 0.1666, 0.5], ["Np", "2d", 0, 0.5, 0.5], ["Te", "4i", 0.2364, 0, 0.7071], ["Te", "8j", 0.2352, 0.3338, 0.707]], "relaxed_in": "r²SCAN+rVV10", "starting_structure": "a calculated one from the Alexandria database"}, "values": {"is_altermagnet": false, "largest_spin_moment_within_a_sphere_μB": 3.86}, "ground_state": {"method": "r²SCAN+rVV10", "program": "dft", "energy_above_hull_meV_per_atom": 0, "magnetic_order": "antiferromagnetic"}, "notes_on_the_results": {"notes": ["In the calculated order, spins are parallel out to 8.01 Å, and opposed in all of the Np–Np pairs at 8.83 Å and in all of the U–U pairs at 8.84 Å. The real crystal's pattern can be another.", "It isn't an altermagnet, since a translation takes one spin's atoms to the other's, which makes the two spins' bands the same at every k-point. None of the orders that were searched is one.", "The remaining notes are on the crystal's structure and ground state.", "In r²SCAN+rVV10, a gap as narrow as this crystal's is often half the real one, or less."]}}